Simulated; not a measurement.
{"formula": "CdS", "space_group": "F-43m", "property": "sound speeds, the Debye temperature, and rough estimates of the thermal conductivity", "method": {"name": "Christoffel's equation for sound, starting from the crystal as relaxed in vdW-DF3-opt2", "program": "VASP 6.6.1", "run_in": "vdW-DF3-opt2", "by_quantity": ["Debye temperature, longitudinal speed of sound, transverse speed of sound: vdW-DF3-opt2, from the elastic constants"], "in_general": "The elastic constants, from strained cells in the ground state's own method, give the speeds and the Debye temperature. Cahill's model gives the conductivity of a glass, and Slack's formula a rough one for the crystal, with no scattering calculated and the anharmonicity guessed from Poisson's ratio. In our test on 51 measured crystals, with r²SCAN's elastic constants, Slack's was typically off by a factor of 2.6, either way. The ground state's own program gives the stresses. Our own scripts fit the elastic constants to them, and apply the published formulas."}, "structure": {"cell": {"a": 5.866}, "sites": [["Cd", "4a", 0, 0, 0], ["S", "4c", 0.25, 0.25, 0.25]], "relaxed_in": "vdW-DF3-opt2", "starting_structure": "a measured one from the Crystallography Open Database"}, "values": {"longitudinal_sound_speed_of_a_polycrystal_in_km/s": 4.1, "shear_sound_speed_of_a_polycrystal_in_km/s": 1.84, "Debye_mean_of_the_sound_speeds_in_km/s": 2.04, "highest_sound_speed_in_any_direction_in_km/s": 4.37, "lowest_sound_speed_in_any_direction_in_km/s": 1.35, "acoustic_impedance_of_a_polycrystal_in_MRayl": 19.5, "Debye_temperature_from_the_elastic_constants_in_K": 207, "least_lattice_thermal_conductivity_at_300_K_by_Cahill's_model_in_W/(m_K)": 0.48, "lattice_thermal_conductivity_at_300_K_by_Slack's_formula_in_W/(m_K)": 2.1}, "notes_on_the_results": {"notes": ["Sound, from the elastic constants by VASP's vdW-DF3-opt2: in a polycrystal 4.10 km/s lengthwise and 1.84 in shear, from a bulk modulus of 58.5 GPa, a shear modulus of 16.0 GPa and a density of 4.75 g/cm³. Its acoustic impedance is 19.5 MRayl.", "The three waves' speeds in km/s are 3.84, 2.25 and 2.25 along a. Over all directions they range from 1.35 to 4.37.", "Debye temperature: 207 K, from a mean speed of 2.04 km/s, which is over the single crystal's directions and weights the slowest waves most.", "Cahill's model gives 0.48 W/(m K) at 300 K for the conductivity that its lattice would have as a glass, which is roughly the least that it could have.", "Slack's formula gives 2.1 W/(m K) at 300 K, for 2 atoms in the primitive cell and a Grüneisen parameter of 2.35, which is only guessed from Poisson's ratio, 0.37. No scattering of phonons was calculated."]}, "run_times": {"this_calculation": ["The learned potential PET-OMat, finite-difference Hessian to precondition DFT's relaxation, 2 runs (2 atoms): 9 to 10 s each on 4 vCPUs (AMD EPYC).", "VASP, vdW-DF3-opt2 relaxation in a fixed cell for the elastic constants, 2 runs (2 atoms, 1,024 k-points, 3 steps): 62 to 66 s each on 16 vCPUs (AMD EPYC).", "Together these used 35 vCPU-minutes."]}}